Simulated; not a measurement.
{"material": "amorphous Sb₂₅Se₄₄S₃₁", "nominal_atomic_percent": {"S": 31.0, "Sb": 25.0, "Se": 44.0}, "how_its_cells_were_made": "A learned potential (a NEP) cooled 6 melts of about 100 atoms (starting temperature 1200 K) at 0.7 K/ps, under 0.3 GPa, and another, PET-MAD, annealed them. VASP, in r²SCAN+rVV10 without spin, then relaxed each glass's atoms and volume at 0 K. The melts were cooled under a load, which was chosen to bring six trial glasses near their measured densities. So fast a quench leaves more disorder than a real glass has, and the composition may really crystallise or unmix.", "cell": "Number 1 of 6. One cell's values scatter about the glass's.", "atoms_in_the_cell": {"S": 30, "Sb": 24, "Se": 43}, "structure": {"method": "A learned potential's quench, last relaxed in r²SCAN+rVV10 by our DFT code.", "cubic_cell_side_angstrom": 14.153, "positions_angstrom": {"S": [[10.46, 13.87, 10.45], [12.43, 13.96, 1.72], [12.87, 7.65, 4.33], [9.14, 9.45, 6.7], [0.53, 11.69, 4.99], [13.2, 4.72, 1.85], [12.33, 10.28, 6.78], [3.2, 13.09, 10.84], [12.89, 8.41, 14.08], [6.98, 12.13, 10.09], [8.32, 13.53, 13.24], [0.43, 5.97, 9.53], [6.26, 7.84, 6.16], [8.26, 8.95, 10.06], [11.91, 6.96, 7.74], [12.12, 4.39, 5.27], [4.92, 12.74, 14.0], [6.41, 4.72, 12.99], [10.9, 10.6, 1.46], [0.02, 13.64, 12.69], [6.58, 3.88, 2.5], [11.88, 0.37, 7.14], [8.48, 10.88, 10.71], [4.56, 9.03, 0.31], [7.65, 10.39, 0.06], [14.13, 0.31, 9.64], [1.19, 2.82, 13.41], [6.7, 8.19, 11.19], [5.66, 7.36, 0.61], [13.61, 10.91, 3.47]], "Sb": [[14.09, 7.75, 11.94], [14.06, 12.38, 0.71], [11.51, 9.85, 4.52], [6.67, 2.26, 13.26], [4.46, 11.3, 12.08], [7.67, 5.05, 10.9], [1.01, 6.15, 2.35], [8.59, 11.36, 2.08], [11.31, 6.22, 1.82], [3.15, 9.62, 2.3], [10.29, 11.53, 7.38], [0.12, 1.45, 2.1], [10.72, 2.25, 10.63], [10.78, 13.63, 12.85], [7.92, 8.23, 1.27], [5.15, 7.75, 9.29], [0.18, 7.29, 7.46], [10.79, 9.48, 13.36], [2.61, 14.01, 7.27], [11.82, 4.54, 7.83], [3.2, 4.23, 0.02], [1.0, 11.87, 11.19], [2.8, 5.0, 9.62], [3.4, 0.41, 13.3]], "Se": [[8.48, 13.83, 1.27], [9.39, 7.19, 13.58], [9.24, 4.86, 7.63], [1.84, 13.65, 1.98], [4.66, 1.96, 0.96], [12.83, 5.33, 12.46], [2.42, 1.33, 5.14], [5.99, 7.41, 4.01], [4.92, 1.07, 7.16], [1.41, 10.33, 9.0], [12.3, 8.92, 10.32], [3.66, 7.48, 3.72], [12.61, 11.01, 11.38], [11.05, 5.26, 10.97], [1.98, 10.03, 5.43], [2.11, 10.34, 12.93], [8.22, 5.34, 2.82], [4.04, 11.1, 5.57], [1.78, 6.65, 14.12], [6.24, 2.98, 4.47], [3.4, 7.11, 11.03], [13.47, 13.14, 8.03], [1.47, 1.72, 8.74], [8.1, 2.47, 10.55], [12.01, 14.04, 5.0], [11.13, 6.25, 4.68], [3.69, 10.41, 8.84], [11.15, 2.04, 13.16], [7.8, 13.5, 8.48], [6.92, 9.91, 6.49], [8.44, 2.19, 4.95], [4.91, 11.2, 3.29], [1.07, 5.2, 6.13], [6.35, 13.42, 6.66], [9.87, 4.07, 1.65], [2.52, 4.02, 2.52], [0.12, 1.77, 4.77], [4.95, 1.54, 11.48], [0.42, 3.74, 11.62], [8.54, 2.62, 7.24], [10.01, 12.57, 4.94], [3.2, 5.69, 7.06], [5.84, 5.06, 9.01]]}}, "density": {"method": "The volume that VASP's r²SCAN+rVV10 gave after the learned potential's quench.", "known_error": "It was about 4% under the measured density in 32 chalcogenide glasses and films.", "g_per_cm3": 4.26}, "thermal_conductivity": {"method": "Calculated by the harmonic theory of Allen and Feldman, in r²SCAN+rVV10 without spin, by our plane-wave PAW DFT code. That relaxed the cell's atoms again at its volume, to 0.003 eV/Å, and found its force constants by perturbation theory, at 300 eV and Γ. They were interpolated to 4×4×4 wavevectors, with the long-ranged forces of the Born charges. A mode's diffusivity sums its couplings to the others by the heat flux, and we gave that sum's delta function a Gaussian's standard deviation of 0.41 meV, which is four spacings of the lower half of the modes. The modes have Bose–Einstein statistics, and the structure is frozen at every temperature. Anharmonicity, the long free paths of sound waves, any electrons' heat and a film's interfaces are left out.", "known_error": "It usually reads low, and it failed its check on changes. For about 35 chalcogenide glasses and films at room temperature, it gave a median of about 0.75 of the measured value, and 0.6 to 1.15 for eight in ten. Most bulk selenides read about 0.7, as did Ge₂Sb₂Te₅, the best-measured film, while one laboratory's films and two Te-rich glasses mostly read high. It followed the changes among bulk Ge–Ga–Se glasses, but among like tellurides it did worse than assuming none. Other temperatures are unchecked, and many such glasses soften or crystallise below 600 K.", "cautions": ["Some of these results are doubtful; see the notes after them."], "at_300_k_w_per_m_k": 0.142, "along_x_y_and_z_at_300_k_w_per_m_k": [0.168, 0.13, 0.128], "by_temperature_w_per_m_k": {"100 K": 0.129, "150 K": 0.137, "200 K": 0.14, "250 K": 0.141, "300 K": 0.142, "400 K": 0.143, "500 K": 0.144, "600 K": 0.144}, "notes_on_the_results": {"cautions": ["In this cell, some interpolated modes away from Γ are imaginary, and are left out."]}}, "run_times": ["r²SCAN+rVV10 relaxation, perturbation theory with a field and Allen–Feldman sums in our DFT code (97 atoms): 1,038 s on 16 vCPUs (AMD EPYC)."]}